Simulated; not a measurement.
{"formula": "Zr2NiRuBi2", "space_group": "I-42d", "property": "relaxed structure and formation energy", "method": {"name": "r²SCAN", "program": "dft", "known_error": "On compounds other than oxides and halides in our tests, it missed measured formation enthalpies by 0.06 eV per atom and volumes by 1.6% on average. Its competing phases and elements may have used one too. Put on one zero, their energies agreed within 0.13 meV per atom in nine of ten, but about one magnetic run in fifty ended in another state."}, "notes": ["A learned potential took the relaxation's first steps, and DFT finished it. No distortion of lower symmetry was looked for, except any that an order of spins or orbitals brings, so the crystal may be unstable against one.", "The values with spin–orbit coupling rest on a further run, with no atom moved. All the others leave it out. In our tests on four compounds of Pb, formation energies lay 0.12 eV per atom below measured enthalpies on average without the coupling, and 0.03 below with it.", "The hull is built from a list of measured and predicted phases of these elements, in the same method. Most of those were relaxed by a learned potential and then loosely by DFT, which in a few left the potential's cell as it was.", "In our tests the cohesive energies of 22 transition metals missed by 0.4 eV per atom on average, and a compound carries its elements' errors in proportion.", "Without spin–orbit coupling, which lowers free atoms of Tl, Pb, Bi and Po, the cohesive energy is too high.", "Our list of phases has no other structure of this formula, so none was compared.", "Without spin–orbit coupling, the gap in r²SCAN of a compound of Pb, Bi or Po can be far wider than the real one, as it is in PbTe and Bi₂Te₃."], "caution": "Some of these results are doubtful; see the notes after them.", "structure": {"cell": {"a": 6.333, "c": 12.638}, "sites": [["Zr", "8d", 0.2538, 0.25, 0.125], ["Ni", "4a", 0, 0, 0], ["Ru", "4b", 0, 0, 0.5], ["Bi", "8d", 0.7592, 0.25, 0.125]], "relaxed_in": "r²SCAN", "before_relaxation": {"source": "a calculated one from the Open Quantum Materials Database", "space_group": "I-42d", "cell": {"a": 6.383, "c": 12.731}, "sites": [["Zr", "8d", 0.2523, 0.25, 0.125], ["Ni", "4a", 0, 0, 0], ["Ru", "4b", 0, 0, 0.5], ["Bi", "8d", 0.7578, 0.25, 0.125]]}}, "values": {"formation_energy_eV_per_atom": -0.535, "energy_above_hull_meV_per_atom": 0, "cohesive_energy_eV_per_atom": 5.02, "band_gap_eV": 0.54, "gap_is_direct": false, "least_direct_gap_eV": 0.8, "density_g_per_cm3": 9.96, "volume_Å3_per_atom": 21.12, "magnetic_order": "none", "formation_energy_with_spin_orbit_eV_per_atom": -0.488, "band_gap_with_spin_orbit_eV": 0.53, "least_direct_gap_with_spin_orbit_eV": 0.78, "dimensions_of_bonding": 3, "is_polar": false, "nearest_neighbours_Å": {"Ni–Bi": 2.71, "Zr–Ru": 2.73}, "neighbours": {"Zr": "2 Ru at 2.73 Å, 2 Ni at 2.75 Å and 6 Bi at 3.13 to 3.20 Å", "Ni": "4 Bi at 2.71 Å and 4 Zr at 2.75 Å", "Ru": "4 Zr at 2.73 Å and 4 Bi at 2.77 Å", "Bi": "2 Ni at 2.71 Å, 2 Ru at 2.77 Å and 6 Zr at 3.13 to 3.20 Å"}, "lowest_mixture_of_other_formulas": [{"formula": "Zr3Ni4Bi4", "space_group": "I-42m", "share_of_atoms": 0.458, "formation_energy_eV_per_atom": -0.445, "structure_is_from": "OQMD"}, {"formula": "ZrRu", "space_group": "Pm-3m", "share_of_atoms": 0.333, "formation_energy_eV_per_atom": -0.72, "structure_is_from": "the Materials Project"}, {"formula": "ZrBi2", "space_group": "Pnnm", "share_of_atoms": 0.125, "formation_energy_eV_per_atom": -0.353, "structure_is_from": "the Materials Project"}, {"formula": "Bi", "share_of_atoms": 0.083}], "energy_above_that_mixture_meV_per_atom": -47}, "notes_on_the_results": {"notes": ["With a gap as narrow as this crystal's, r²SCAN can put the wrong valley lowest, as it does in Ge.", "The formation energy is relative to ω-Zr (lower in r²SCAN than its usual form), ferromagnetic fcc Ni, hcp Ru and rhombohedral Bi.", "No moments survive from a start with parallel spins.", "The band gap is indirect, from Γ to a point near k = (0, 0, 0.72). The least direct gap lies at Γ. Here k is in the reciprocal axes of the conventional cell.", "Spin–orbit coupling changes the gap little, and narrows the direct gaps little on average, so the bands are taken not to be inverted by it."]}, "run_times": {"relaxation_and_ground_state": ["The learned potential PET-OMat, first guess at the structure, which DFT may not use (12 atoms): 6 s on 4 vCPUs (AMD EPYC).", "r²SCAN single point, 4 runs (12 atoms): from 11 s (75 k-points) to 45 s (6×6×6 k-mesh) on 4 vCPUs (AMD EPYC), summing to 93 s.", "r²SCAN relaxation (12 atoms, 75 k-points, 5 steps): 25 s on 4 vCPUs (AMD EPYC).", "r²SCAN single point with band energies (12 atoms, 5×5×5 k-mesh, bands at 62 k-points): 10 s on 16 vCPUs (AMD EPYC).", "r²SCAN single point with band energies (12 atoms, 5×5×5 k-mesh, bands at 9 k-points): 17 s on 4 vCPUs (AMD EPYC).", "r²SCAN+SOC single point with band energies, 2 runs (12 atoms, 75 k-points): 25 s (bands at 11 k-points) and 30 s (with a search for the band edges over many further k-points) on 16 vCPUs (AMD EPYC).", "Together these used 27 vCPU-minutes."]}}